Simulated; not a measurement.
{"step": "Cu(P(CH3)3)(Cp)* → Cu(cyclo[CCHCHCHCH])(P(CH3)3)* + H*", "covered_by": "H*, 30 in the cell, or 16.4 a nm²", "abbreviations": {"Cp": "cyclopentadienyl, C5H5"}, "face": "θ-CuAl₂(001)", "about": "Part of a network of reactions for the thermal atomic layer deposition of CuAl2 on itself. The slab was cut from the crystal at rev-vdW-DF2's lattice (a = 6.044, c = 4.870 Å), and is 7.1 Å thick, with its lowest 55% of atoms held and Al outermost. In rev-vdW-DF2 it had the lowest surface energy of 29 endings of 9 low-index faces that aren't polar, each in its smallest cell, at chemical potentials midway between those of the film's equilibria with its two neighbouring solids. In rev-vdW-DF2's tests of this slab with Cl, CO and an adatom, a finer k-mesh than the energies' moved an energy of adsorption by up to 0.07 eV (5.8%), a wider cell (where the site was the same) by 0.02 eV (1.8%), and more held layers by 0.10 eV (8.0%), where the percentages are of those energies' mean size. The film is taken to be this form of the crystal, though it may grow in another, or be amorphous.", "method": "Plane-wave PAW DFT in our DFT code. rev-vdW-DF2 made the structures and vibrations, from starts that learned potentials proposed, and r²SCAN+rVV10, optB88-vdW and RPBE are single points on those structures. optB88-vdW is close kin to rev-vdW-DF2, so their agreement shows little. RPBE has no dispersion, so it binds large fragments too weakly, to the slab and to each other. A star marks what is adsorbed. Energies are electronic, with no zero-point energy unless they say so. PET-MAD ran with D3 dispersion. The slab is Al80Cu30, with its lowest 60 atoms held, in a cell of 1.83 nm² by 27.5 Å, with a dipole correction. Its k-mesh is 2×2 shifted for structures and 3×3 for energies, which are extrapolated from a Gaussian smearing of 0.2 eV. Each energy had a search for lower electronic states. rev-vdW-DF2's also tested for a magnet, and the other methods have spin only where it found one. In a bond or a structure the slab's atoms are marked (s) and the layer's (l), and z is from the slab's highest atom under the layer alone. Atoms count as bonded within 1.22 times the sum of their covalent radii plus 0.1 Å, and hollows of different stacking aren't told apart. Wavenumbers are with the slab held still, so by the reduced mass the stretch of a bond to one of its atoms is too low, by up to about half where that atom is much the lighter. The layer is held still too, so the stretch of a heavy atom's bond to one of its light atoms can be several times too low. The layer's copies are spectators, and whatever the equation names is added to them. Every structure has that same count, which stay whole on the slab but are arranged anew, and its energy is taken against the layer alone, as its own search arranged it, which needn't be the lowest way. What is added can squeeze the spectators into the rest of a small cell, which can cost more than on a wide face at this coverage. Only a metal atom that is added, bare or in a complex, may bond to spectators, and not if one of its ligands is their like. Any other bond to one counts as another species, and so as another step. Whether such a layer would form, or last at a process's temperature, isn't tested here. Each reactant and product is at its lowest found, in a cell of its own with the whole layer. But Cu(P(CH3)3)(Cp)* was sought by landing the free molecule, so a lower form may lie behind a barrier. A path may pass through such a form, and the values still count from the given one.", "the_layer_alone_in_rev-vdW-DF2": {"copies_by_their_bonds": {"H to 1 Al": 14, "H to 2 Al": 14, "H to 1 Al and 1 Cu": 2}, "copies_under_a_slab_atom": 4, "it_rebuilds_the_face": "It moves atoms of the slab by up to about 1.4 Å."}, "search": "The learned potential PET-MAD began 18 scans and 40 guesses with the bonds half made, tried tops in 64 further arrangements of the spectators, and refined the lowest. DFT tried 2 of its lowest paths, and a lower one may exist. Moves between sites, of the spectators too, are taken to be faster than the step.", "known_errors": ["Against 15 barriers of small molecules on Ru, Rh, Ir and NiAl, derived from measurements (three are those of functionals that match molecular beams, one of them RPBE), the mean absolute error was 0.41 eV (46% of the mean size) in rev-vdW-DF2, 0.50 (55%) in r²SCAN+rVV10, 0.35 (39%) in optB88-vdW and 0.16 (18%) in RPBE. On average rev-vdW-DF2 put the 7 from the gas 0.56 eV (77%) too low, the 5 splittings on the surface 0.29 eV (31%) too low and the 3 recombinations 0.28 eV (22%) too high. In rev-vdW-DF2, 29 differences between them of over 0.2 eV (0.87 on average) were 58% off, and 86% had the right sign. So rev-vdW-DF2 missed our pass mark (0.2 eV and 25%, with differences under 50% off and 85% right in sign). RPBE met it. Trends between faces are barely tested. No measured case had a halogen, a precursor or a large ligand, or was on Mo or a silicide.", "In all 26 whole reactions that were checked against tabulated enthalpies (of metal halides, carbonyls and RuO₄), all four methods put the way from the gaseous precursor to the film too far uphill, by a mean 1.6 to 1.9 eV a molecule (47% to 57% of the mean size). Their spread doesn't show this error, and how it's shared among the steps is unknown.", "That check is of clean faces. Among spectators only two values were checked, water's binding among O on Ru and CO's barrier to burning among O on Rh (with 0.44 of a layer, against the measured 0.5), and the mean absolute error was 0.18 eV (20% of the mean size) in rev-vdW-DF2, 0.33 (37%) in r²SCAN+rVV10, 0.18 (21%) in optB88-vdW and 0.27 (30%) in RPBE. These are too few for a pass.", "A lower arrangement may exist. A fragment that is no step's reactant has seldom had such a start.", "Of 161 random states and tops on covered faces, a search twice as long from another seed found one lower by over 0.1 eV for 29 (18%), by 1.12 eV at most, and only a higher one for 25. It found one for 1 of the 2 that had none.", "In 14 random cases with no spin in the narrower cells, VASP's r²SCAN+rVV10 gave the saddles' heights over their two ends within 0.008 eV of this program's on average (1.0% of their mean size), and 0.04 eV at worst."], "outcome": "The top is a saddle that was converged on DFT's forces, with a negative curvature along its mode. DFT relaxations from its two sides gave the structures before and after it. Those could stop at 0.05 eV/Å, so either may be a shelf and no true minimum.", "top_above_the_reactants_eV": {"covered": {"optB88-vdW": 1.65, "RPBE": 1.54}, "clean": {"rev-vdW-DF2": 1.05, "r²SCAN+rVV10": 0.99, "optB88-vdW": 1.09, "RPBE": 0.98}}, "top_above_the_free_molecule_eV": {"covered": {"r²SCAN+rVV10": 0.31, "optB88-vdW": 0.69, "RPBE": 2.47, "signs": "agree"}, "clean": {"rev-vdW-DF2": -0.72, "r²SCAN+rVV10": -0.79, "optB88-vdW": -0.85, "RPBE": 0.52}}, "rise_of_the_top_from_the_clean_face_eV": {"r²SCAN+rVV10": 1.1, "optB88-vdW": 1.53, "RPBE": 1.95, "signs": "agree"}, "entrance": "PET-MAD pressed the molecule through the layer onto the slab and lifted it off in several ways, and DFT relaxed only the highest point of the lowest one or two, with the height of its centre held and springs that keep its bonds from stretching far, which can raise it. A point whose layer then moved by over 0.8 Å is passed over, so the easiest way in may be lower. It lay 3.5 Å from the slab, and at -0.51 eV against the free molecule in rev-vdW-DF2. So no clear barrier over the gas was seen, but the potential may hide one further in.", "rates": {"about": "By transition-state theory, at kT/h over the highest in free energy of the top and the two sides, with no tunnelling, diffusion or count of equivalent paths. Where two fragments meet, a constant is per site, and is to be multiplied by both coverages. The adsorbate's atoms vibrate harmonically on a rigid slab, with imaginary modes and those under 50 cm⁻¹ raised to that, which understates the entropy of what is loosely bound. They leave out the layer's own vibrations and the entropy of its arrangements. The products apart have no energy here, so no rise to them is counted.", "°C": [200, 300, 400], "forward": {"rev-vdW-DF2_zero_point_change_to_the_top_eV": -0.2, "rev-vdW-DF2_prefactor_over_the_top_at_300_°C_per_s": "4.7e+13", "log10_rate_constant_per_s": {"rev-vdW-DF2": [-1.0, 1.6, 3.5], "r²SCAN+rVV10": [0.5, 2.9, 4.6], "optB88-vdW": [-1.8, 0.9, 2.9], "RPBE": [-0.7, 1.9, 3.7], "range": [2.3, 2.0, 1.7], "range_without_RPBE": [2.3, 2.0, 1.7]}}, "from_the_gas": {"about": "Of an ideal gas that is trapped at every collision, and then either leaves or takes this step, on 15 sites a nm². It assumes a free way to where the path begins, which may be a ready hole in the layer, so the real chance may be orders of magnitude lower.", "collisions_per_site_and_s_at_10_Pa": [5600.0, 5100.0, 4700.0], "log10_chance_per_collision_if_the_way_in_is_free": {"rev-vdW-DF2": [-11.3, -10.2, -9.4], "r²SCAN+rVV10": [-7.6, -7.1, -6.7], "optB88-vdW": [-11.6, -10.4, -9.6], "RPBE": [-30.6, -26.1, -22.9], "range": [23.0, 19.0, 16.2], "range_without_RPBE": [4.0, 3.3, 2.9]}}}, "in_rev-vdW-DF2": {"apart": {"Cu(P(CH3)3)(Cp)*": "Cu to 3 Al; C to 1 Al; Cu to a spectator's H", "H*": "H to 1 Al and 1 Cu"}, "along_the_path": {"before": {"eV_against_the_top_on_the_structures_mesh": -1.63, "parting_C17–H18_Å": 1.1, "bonded": "Cu to 2 Al; C to 1 Al; Cu to a spectator's H (×2)"}, "top": {"eV_against_the_top_on_the_structures_mesh": 0.0, "parting_C17–H18_Å": 1.61, "bonded": "Cu to 2 Al; C to 1 Al; H to 1 Al and 1 Cu; Cu to a spectator's H"}, "after": {"eV_against_the_top_on_the_structures_mesh": -0.6, "parting_C17–H18_Å": 3.1, "bonded": "Cu to 1 Al; C to 1 Al; H to 1 Al and 1 Cu"}}, "at_the_top": {"bonds_to_the_slab_Å": {"Cu1–Al(s)": [2.63, 2.93], "C17–Al(s)": [2.03], "H18–Cu(s)": [1.78], "H18–Al(s)": [1.89]}, "own_bonds_Å": {"Cu1–P6": 2.22, "C2–P6": 1.82, "P6–C7": 1.83, "P6–C11": 1.83, "Cu1–C15": 2.25, "Cu1–C17": 2.11, "C15–C17": 1.48, "C17–C19": 1.44, "C19–C21": 1.4, "C15–C23": 1.4, "C21–C23": 1.41}, "bader_charge_e": "not given, as its basins were doubtful", "work_function_eV": {"the_layer_alone": 5.38, "with_it": 4.26}, "wavenumbers_cm-1": "1027i 32 42 55 66 78 88 107 111 145 160 161 179 204 210 213 215 227 243 252 316 344 574 602 653 692 717 724 735 771 806 817 825 829 831 845 881 934 939 943 954 1016 1044 1052 1106 1133 1265 1268 1272 1291 1314 1393 1397 1402 1404 1410 1411 1421 1428 2942 2944 2946 3026 3029 3031 3037 3049 3050 3073 3099 3119 3127", "to_the_nearest_spectators_Å": ["Cu1–H(l) 1.66", "H16–H(l) 2.19", "H18–H(l) 2.20"], "structure_Å": "Cu1 0.00 0.00 1.13; C2 -0.17 3.04 2.86; H3 0.27 3.60 2.03; H4 -1.27 3.03 2.72; H5 0.08 3.54 3.80; P6 0.44 1.32 2.85; C7 -0.26 0.65 4.40; H8 -1.36 0.62 4.31; H9 0.10 -0.38 4.56; H10 0.02 1.28 5.25; C11 2.23 1.48 3.23; H12 2.67 0.48 3.33; H13 2.73 2.00 2.40; H14 2.38 2.04 4.16; C15 0.67 -2.10 1.58; H16 1.60 -2.16 1.01; C17 -0.69 -1.99 0.99; H18 -0.15 -2.64 -0.38; C19 -1.58 -2.33 2.07; H20 -2.67 -2.28 2.01; C21 -0.83 -2.65 3.20; H22 -1.25 -2.95 4.17; C23 0.54 -2.53 2.91; H24 1.37 -2.78 3.57; Al(s) -1.34 -1.23 -0.78; Al(s) -0.49 1.59 -1.28; Cu(s) 0.45 -2.35 -2.03; H(l) -1.01 0.52 -0.08; H(l) 3.19 -1.27 -0.19; H(l) -2.05 -3.73 -0.54"}}, "notes": ["In RPBE the reactant lies above the free molecule at this structure, so barriers and rates from that state mean little there."], "doubts": ["Some of these results are doubtful; see the notes after them."], "notes_on_the_results": {"doubts": ["Cu(P(CH3)3)(Cp)*, with the layer, moves an atom of the slab by about 1.37 Å, so it doesn't simply lie on the face as that was cut.", "H*, with the layer, moves an atom of the slab by about 1.59 Å, so it doesn't simply lie on the face as that was cut.", "The top, with the layer, moves an atom of the slab by about 1.48 Å, so it doesn't simply lie on the face as that was cut."]}, "run_times": ["a search for a fragment's layers with the learned potential PET-MAD (153 atoms): 3,264 s on 16 vCPUs (AMD EPYC).", "anneals by molecular dynamics, and relaxations with a learned potential, and not DFT (140 atoms): 100 s on one shared H100.", "relaxations with a learned potential, and not DFT (140 atoms): 2 s on one shared H100.", "rev-vdW-DF2 relaxation of a slab in our DFT code, 5 runs (140 atoms): 81 to 180 s each on 16 vCPUs (AMD EPYC, Intel Xeon).", "rev-vdW-DF2 single point on a slab in our DFT code, with a search for lower electronic states, 4 runs (140 to 164 atoms): 38 to 299 s each on 16 vCPUs (AMD EPYC, Intel Xeon).", "a search for a fragment's poses with the learned potential PET-MAD (134 atoms): 1,659 s on 16 vCPUs (Intel Xeon).", "a search for a step's saddles with the learned potential PET-MAD, 2 runs (134 to 164 atoms): 1,511 to 3,735 s each on 16 vCPUs (AMD EPYC, Intel Xeon).", "a search for a fragment's poses among spectators with the learned potential PET-MAD (164 atoms): 3,217 s on 16 vCPUs (AMD EPYC).", "rev-vdW-DF2 search for a saddle and its ends in our DFT code, with the learned potential PET-MAD choosing the steps (164 atoms): 2,240 s on 16 vCPUs (AMD EPYC).", "r²SCAN+rVV10 single point on a slab in our DFT code, with a search for lower electronic states, 2 runs (140 to 164 atoms): 172 to 207 s each on 16 vCPUs (AMD EPYC).", "optB88-vdW single point on a slab in our DFT code, with a search for lower electronic states, 2 runs (140 to 164 atoms): 75 to 120 s each on 16 vCPUs (AMD EPYC, Intel Xeon).", "RPBE single point on a slab in our DFT code, with a search for lower electronic states, 2 runs (140 to 164 atoms): 55 to 68 s each on 16 vCPUs (AMD EPYC).", "rev-vdW-DF2 force constants of an adsorbate by finite differences in our DFT code, 4 runs (164 atoms): 966 to 3,321 s each on 16 vCPUs (AMD EPYC, Intel Xeon)."]}